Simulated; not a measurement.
{"formula": "C3H3InO6", "space_group": "P6_3", "property": "point defect", "of": {"defect": "Cl on O's site", "site": ["O", "6c", 0.0196, 0.5775, 0.7601]}, "method": {"name": "DD-RSH-CAM supercell at one k-point, with the atoms held where r²SCAN+rVV10 left them after a search in PBEsol, and corrected for its size", "program": "VASP 6.6.1, with our DFT code for the band gap and the permittivities, and pydefect 0.10.1 for the correction", "known_error": "Seventeen donors' levels were 0.19 eV from measured ones on average, but the six deeper than 0.1 eV were 0.4 off and the worst 1.7."}, "notes": ["Only the nearest neighbours are listed, so longer bonds may be left out.", "In our tests on nine oxides of Zn, Cd or main-group metals, DD-RSH-CAM's gap was always wider than the measured one, by 0.7 eV on average. So this gap may be too wide, and levels may lie nearer one edge or both than is given.", "The remaining notes are on the crystal's structure and ground state.", "The gap in r²SCAN+rVV10 is typically 20 to 30% too narrow, by our tests."], "caution": "Some of these results are doubtful; see the notes after them.", "values": {"host_band_gap_eV": 9.93, "stable_charges": [1, -1], "further_charges_may_be_stable": true, "transition_levels": [{"charges": "+1/-1", "above_valence_band_eV": 5.9, "below_conduction_band_eV": 4.04}]}, "structure": {"cell": {"a": 12.521, "c": 6.734}, "sites": [["In", "6c", 0.0199, 0.3458, 0], ["H", "6c", -0.0148, 0.1419, 0.6744], ["H", "6c", 0.2039, 0.6971, 0.788], ["H", "6c", 0.2197, 0.5382, 0.268], ["C", "6c", 0.0802, 0.2182, 0.6601], ["C", "6c", 0.1251, 0.6066, 0.8239], ["C", "6c", 0.2243, 0.7639, 0.2827], ["O", "6c", 0.0196, 0.5775, 0.7601], ["O", "6c", 0.0477, 0.8485, 0.5531], ["O", "6c", 0.1124, 0.3187, 0.7478], ["O", "6c", 0.1469, 0.5374, 0.9313], ["O", "6c", 0.1555, 0.6815, 0.4043], ["O", "6c", 0.1736, 0.3647, 0.1812]], "relaxed_in": "r²SCAN+rVV10", "starting_structure": "a measured one from the Crystallography Open Database"}, "ground_state": {"method": "r²SCAN+rVV10", "program": "our DFT code", "energy_above_hull_meV_per_atom": 130, "magnetic_order": "none"}, "notes_on_the_results": {"notes": ["Charges from +1 to −1 were calculated, in a supercell of 156 atoms whose images lie 12.5 Å apart. There, at one mean-value k-point, away from Γ, VASP relaxed 13 defect structures with PBEsol, and then, with r²SCAN+rVV10, the best at each charge that the defect held. A relaxation stops, often at its first step in the second functional, once it is predicted to gain under 4 meV more in the first or 8 meV in the second, and that gain is counted. One that runs out of steps may have up to 50 meV left. The size correction (after Kumagai and Oba) uses a static permittivity of 4.6 to 5.0 by axis. Of three sites it is on the one that is lowest at a charge of +1, by 0.14 and 0.35 eV in PBEsol. Its other charges were started only there, and on another site its levels may differ. Of the six sites that O has, only three were calculated.", "VASP then ran DD-RSH-CAM on three of the defect's structures and on the perfect cell, with the atoms held. Those are the states that were stable in r²SCAN or might become so, and the hybrid hasn't tested any other charge. The valence-band top is the perfect cell's highest level, moved by r²SCAN's step from its k-point to the true top, and the gap of 9.9 eV is DD-RSH-CAM's by our DFT code. DD-RSH-CAM's share of exact exchange falls from 100% at short range to 40% at long range, which is the inverse of the crystal's electronic permittivity, and is half way between at 0.4 Å.", "As the Fermi level rises through the gap, the defect's charge goes from +1 to −1. (+1/−1) lies 5.90 eV above the valence-band top and 4.04 eV below the conduction-band bottom. It takes more than one electron at once, but there the charge 0 lies 0.04 eV higher, so near that a negative U isn't shown.", "Counting from the valence-band top, the study from r²SCAN+rVV10's energies, in HSE06's gap of 6.8 eV, has (+1/0) at 3.74 eV; (0/−1) at 3.78 eV. That puts (+1/0) 3.06 eV and (0/−1) 3.02 eV below HSE06's conduction-band bottom.", "At a charge of +1, it has 1 C at 1.73 Å, where O had 1 C at 1.26 Å, and lies 1.1 Å off the site. At a charge of −1, it has 1 C at 1.96 Å and 1 H at 2.37 Å, where O had 1 C at 1.26 Å and 1 H at 2.04 Å, and lies 1.8 Å off the site, and one O atom has moved 0.9 Å towards the defect's site.", "At a charge of −1, DD-RSH-CAM leaves a force of 1.4 eV/Å, net of any in the perfect cell, on an atom, so that state might gain up to some tenths of an eV by relaxing."]}, "run_times": {"this_property": ["Our DFT code, r²SCAN DFPT permittivity and Born charges with their ground state (78 atoms, 16 k-points, further k-points of its own for the field's response): 44 s on 16 vCPUs (Intel Xeon).", "Our DFT code, RPA@r²SCAN dielectric matrix at one q-point with its ground state (78 atoms, 2 k-points, 3,814 empty bands, 100 eV screening cutoff): 13 min on 16 vCPUs (Intel Xeon).", "Our DFT code, DD-RSH-CAM single point (78 atoms, 12 k-points): 4.2 min on 32 vCPUs (Intel Xeon).", "Our DFT code, r²SCAN single point, 2 runs (78 atoms): 17 s (16 k-points) and 25 s (54 k-points) on 16 vCPUs.", "Our DFT code, r²SCAN single point with band energies, 3 runs (78 atoms): from 13 s (16 k-points, bands at 3 k-points) to 29 s (16 k-points, bands at 28 k-points) on 16 vCPUs (AMD EPYC), summing to 61 s.", "Our DFT code, HSE06 single point (78 atoms, 12 k-points): 3.9 min on 32 vCPUs (Intel Xeon).", "Our DFT code, r²SCAN DFPT Γ-point phonons, permittivity and Born charges with their ground state (78 atoms, 16 k-points, further k-points of its own for the field's response): 7.1 min on 16 vCPUs (AMD EPYC).", "pydefect, finite-size charge corrections, 14 runs: 2 to 4 s each on 4 vCPUs, summing to 35 s.", "Its runs, timed or not, include those on the perfect crystal, and the semilocal search for the defect's structures."]}}